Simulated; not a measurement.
{"formula": "Mg2PtAg", "space_group": "Fm-3m", "property": "plasma frequency and Fermi velocity", "method": {"name": "r²SCAN", "program": "The DFT code and BoltzTraP2 26.3.1", "known_error": "In our tests on 28 metals, its plasma frequencies missed the measured ones by 13% in the median and were mostly too high, most of all in the magnets Fe and FeSn, at 1.7 and 2.6 times the measured."}, "notes": ["BoltzTraP2 interpolated the bands from 120 irreducible k-points. The sums over the Fermi surface are at 300 K, without spin–orbit coupling. The plasma frequency is Drude's, unscreened. All electrons are taken to have one mean free path λ, which isn't calculated. Correlations that make electrons heavier are left out."], "caution": "The crystal's structure or ground state is in some doubt; see the notes after the results.", "values": {"plasma_frequency_eV": 7.77, "rms_fermi_velocity_1e5_m_per_s": 11.3, "resistivity_times_mean_free_path_1e-16_ohm_m2": 9.37}, "structure": {"cell": {"a": 6.425}, "sites": [["Mg", "8c", 0.25, 0.25, 0.25], ["Pt", "4a", 0, 0, 0], ["Ag", "4b", 0.5, 0.5, 0.5]], "relaxed_in": "r²SCAN", "starting_structure": "a calculated one from the Open Quantum Materials Database"}, "ground_state": {"method": "r²SCAN", "program": "dft", "energy_above_hull_meV_per_atom": 0, "magnetic_order": "none"}, "notes_on_the_results": {"notes": ["On their own k-mesh, these sums have 0.30 states per eV and atom at the Fermi level.", "The remaining notes are on the crystal's structure and ground state.", "Learned potentials relaxed some other structures of this formula and put them higher, and DFT didn't calculate them, so one may still be lower."]}, "run_times": {"this_property": ["r²SCAN single point with band energies, 3 runs (4 atoms, 9×9×9 k-mesh): from 7 s (bands at 47 k-points) to 11 s (bands at 320 k-points) on 4 vCPUs (AMD EPYC), summing to 26 s.", "BoltzTraP2, band interpolation and Boltzmann transport, 2 runs (4 atoms, 3 bands): 7 s (47 irreducible k-points) and 7 s (120 irreducible k-points) on 4 vCPUs (AMD EPYC).", "Together these used 2.7 vCPU-minutes."]}}